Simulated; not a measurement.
{"film": "amorphous In–Ga–Zn oxide (In:Ga:Zn = 4:1:1)", "defect": "one F in place of an O", "series": "F atoms in place of O in amorphous In–Ga–Zn oxide (In:Ga:Zn = 4:1:1), from site to site", "method": "Plane-wave PAW DFT in our DFT code, at the one k-point (¼, ¼, ¼) and at the film's own fixed lattice. r²SCAN found the structures, with the middle of a smooth cutoff at 330 eV in the searches and then at 540 eV. HSE06, DD-PBE0 and HISS are single points at those structures, at 510 eV. DD-PBE0 has 1/ε∞ = 0.257 of exact exchange, by the film's calculated ε∞, and HISS is a double range-separated hybrid. An even number of electrons was relaxed without spin, and then tested for a lower magnetic state in r²SCAN, but not in the hybrids. \"HSE06, relaxed\" is no single point, but has each structure converged again in HSE06. At each charge DFT relaxed starting structures about the site. Where a first round of those gave a form of the wanted sort, with an even number of electrons, a learned potential proposed more. The lowest form of that sort was taken, which needn't be the lowest in the cell. Where hops were searched, it then settled, step by step, into any lower minimum that it reaches with its charge kept, either over less than 0.2 eV or, if that minimum is no hop away, by a way no higher than its lowest hop. The film wasn't annealed about it. At +1 it's the ion F⁻ at the chosen O's site, or within 2.5 Å of it. At −1, r²SCAN searched for a form that traps two further electrons on metals, of which one lies within 4.2 Å of that site or of the ion. Where there is none, or the level (+1/−1) lies over the conduction edge, it's a shallow donor as far as this search shows, and any such trap is at most metastable. Its starts had the ion at or beside its site, so that form and level are for an ion that has had no time to diffuse away. Parting into a neutral vacancy and a distant ion is often lower, and is estimated apart, where both were calculated. That adds the vacancy's formation energy to that of the added ion that is its cell's lowest in r²SCAN, with no interaction or barrier. Charge 0 wasn't searched, since all three traps of one electron that we tested gave it to the band in a larger cell. A formation energy has the Fermi level at the same method's conduction edge, counts F from ½F₂ and O from ½O₂ at rest, and has Kumagai and Oba's correction for a charge's images. A level (q/q′) is the Fermi level at which those charges' lowest forms tie. Unless they say otherwise, levels are counted from the same method's conduction edge in the perfect cell, with its atoms at rest, so a positive one is in the band. The valence edge is that cell's highest filled level, and a level under it means that the holes would rather be in the band. Two charges' forms may lie at different places, and what is calculated from both then includes the energy of that move. The edges are from a 2×2×2 mesh through Γ. Electrons that spread over more than a quarter of the atoms are the band's, and give no value. Atoms' charges and spins, lengths and harmonic wavenumbers are r²SCAN's, the last with all but the defect's own atoms held. A free energy adds the ideal gases, those atoms' modes and an O₂'s spin states, less the chosen O's three modes for each O of the film that those atoms include or replace, and no other change in the film's vibrations or edges. To see whether the glass itself had relaxed, each of r²SCAN's forms was undone and relaxed, which can miss a gain. A form one hop away wasn't, and may include one. It's the end of a hop that was recorded, and others may end lower. In, Ga and Zn count as bonded to O, F or N within 2.65, 2.35 and 2.5 Å, and to Cl within 0.35 more. Two anions are bonded within 2.1 Å, or 2.3 with Cl. A metal's count of O leaves out an added O₂. Its bond to O is broken or made if it passes that length by 0.15 Å on both sides. Coordinates are in Å from the middle of the defect's anions, or from the O that has most of a lone hole, as are a form's distances to the chosen site and to other forms. The film's change leaves out any atom that is added or taken out, with its bonds.", "film's_making": "The film is modelled by 7 cubic, periodic and stoichiometric cells of 174 atoms, with no surface and no hydrogen of their own. A learned potential cooled each from a melt, at 10 K/ps from 1,900 to 700 K, at no pressure. 1 more of this film's cells was dropped for beginning to crystallise. r²SCAN relaxed the cells to zero pressure, though a cube keeps a shear stress of about 1 GPa, and aged them: it put a vacancy (neutral, and +2) or a proton at each O, or a hydride beside each metal atom, relaxed, undid that and relaxed again, and kept any form that was over 0.04 eV lower with no O–O or metal–metal bond. A wider search can still find lower ones. A sputtered or ALD film isn't made so, and its structure may differ.", "known_errors": "At 30 sites of ten such defects in three compositions, r²SCAN's search was repeated with up to twice the starts and other random shakes. Of their 55 forms, 51 kept their energy within 0.05 eV. The other four differed by 0.3 to 0.5 eV (20 to 35% of r²SCAN's mean gap), two each way, so a search can miss a lower form. The two that fell were among the five traps beside F or Cl, so the level (+1/−1) may well be too high, there by 0.15 eV. In cells four times as large, relaxed again in r²SCAN at the lower cutoff and with no new search, 55 formation energies moved by 0.13 eV, and 39 levels by 0.12 (root mean squares; both about 9% of that gap). Those of charged added O, of two holes and of two trapped electrons moved by up to 0.5. At the same structures, 16 r²SCAN levels differed in VASP by 0.04 eV, and 47 formation energies by 0.08 (root mean squares; 3 and 6% of that gap). From each method's conduction edge, 27 two-electron levels of added O, and of N, F or Cl in an O's place, lay on average 0.60 eV higher in r²SCAN than in the RPA with G₀W₀'s edge, and 0.42 higher in HSE06 (20 and 14% of G₀W₀'s gap). DD-PBE0's and HISS's differed from the RPA's by 2 and 4% of it (root mean squares).", "lab_check": "No energy or level of this defect in an amorphous film was compared with a measurement, so those and their trends with composition are unchecked. In crystals, the enthalpies of making ZnF₂ and GaF₃ from their metals' oxides and F₂, with O₂ given off, were compared with measured ones, at 298 K and with r²SCAN's harmonic modes. HSE06's were 2.5% off (0.05 eV for each F; a root mean square), within our bar of 0.2 eV, r²SCAN's and DD-PBE0's 3%, and HISS's 6%. In crystalline In₂O₃ and ZnO, r²SCAN's search found no form that traps further electrons. That agrees with measured films of In₂O₃ and (Mg,Zn)O, in which F is a shallow donor, though most of their F gives no carrier. HSE06's gap of amorphous InGaZnO₄ is 21% under measured ones, and DD-PBE0's and HISS's are 8 to 9% over.", "cell": {"atoms": "In48 Ga12 Zn12 O102", "side_Å": 13.05, "film's_density_g/cm³": 6.37}, "site": "cell 4, site 168 (In2GaZn), an O that was chosen at random, apart from its cell's others", "that_O_in_the_perfect_film": {"its_metals_(and_how_many_O_each_has)": "Ga at 1.98 Å (6 O), Zn at 2.05 Å (5 O), In at 2.11 Å (5 O), In at 2.21 Å (6 O)", "Bader_charge_e": -1.3, "electron's_potential_energy_over_the_mean_at_O_eV": -0.36, "atoms_within_3.5_Å_of_it_xyz": "O 0.00 0.00 0.00; Ga 1.58 -1.19 -0.10; Zn -0.59 -0.12 -1.95; In 0.00 2.01 0.64; In -1.31 -1.66 0.67; O 1.36 -1.30 -2.09; O 0.59 -2.69 0.64; O -1.31 -1.99 -1.63; O 2.86 0.29 -0.30; O 2.09 -0.81 1.95; O -1.51 2.52 -0.73; O -3.07 -0.57 0.07; O -1.40 -0.57 2.78; O 1.19 1.80 2.42; O -0.01 1.34 -3.07; Zn 2.82 0.98 1.67"}, "cell's_gap_eV": {"r²SCAN": 1.27, "HSE06": 2.29, "DD-PBE0": 3.04, "HISS": 3.21, "HSE06, relaxed": 2.35}, "calculated_static_permittivity_in_the_correction": 14.0, "charges": [{"charge": "+1", "starting_structures": "26", "it_is": "a fluoride ion", "its_anions": [{"atom": "F", "its_metals_(and_how_many_O_each_has)": "In at 2.18 Å (4 O), Zn at 2.21 Å (5 O), Ga at 2.27 Å (4 O), In at 2.42 Å (5 O)", "Bader_charge_e": -0.81}], "from_the_chosen_site_Å": 0.3, "film's_change": {"furthest_move": "O by 0.88 Å", "move_over_0.5_Å": "3 O and 1 Zn", "bonds_broken": "1 In–O, 1 Ga–O and 1 Zn–O", "bonds_made": "1 In–O and 2 Zn–O"}, "atoms_within_3.5_Å_xyz": "F 0.00 0.00 0.00; In 0.10 1.99 0.89; Zn -0.62 -0.36 -2.09; Ga 1.65 -1.55 -0.20; In -1.34 -1.80 0.89; O 0.65 -2.27 1.13; O -1.42 2.35 -0.52; O 2.84 -0.06 -0.08; O -1.20 -2.15 -1.47; O 1.40 -1.54 -2.02; O 0.26 1.16 -2.78; O 1.12 1.28 2.55; O -3.01 -0.76 0.17; O 1.46 2.95 -0.51; O -1.44 -0.85 2.94; Zn 2.83 0.68 1.87", "its_own_atoms'_wavenumbers_cm⁻¹": [355, 256, 188], "formation_energy_eV": {"r²SCAN": -1.26, "HSE06": -1.08, "DD-PBE0": -0.77, "HISS": -0.77, "HSE06, relaxed": -1.05}, "of_which_the_images'_correction_in_r²SCAN_eV": 0.1, "to_add_for_a_free_energy_eV": {"against": "1 bar of F₂ and 0.2 bar of O₂"}}, {"charge": "−1", "starting_structures": "38, of which 27 shared their charge with a band, or had no bond to hold it", "it_is": "a fluoride ion, with two electrons trapped near it", "its_anions": [{"atom": "F", "its_metals_(and_how_many_O_each_has)": "Zn at 2.08 Å (5 O), Ga at 2.18 Å (4 O), In at 2.36 Å (5 O), In at 2.46 Å (3 O)", "Bader_charge_e": -0.82}], "trapped_electrons": {"of_the_highest_filled_level": "In with 3 O has 23% (and gains 0.73 e), Zn with 4 O has 14% (and gains 0.29 e)", "closest_of_those_metals": "In–Zn at 2.66 Å, against 3.17 in the perfect film"}, "from_the_chosen_site_Å": 0.3, "film's_change": {"furthest_move": "O by 1.50 Å", "move_over_0.5_Å": "5 O, 2 Zn and 1 In", "bonds_broken": "4 In–O, 1 Ga–O and 3 Zn–O", "bonds_made": "4 In–O and 2 Zn–O"}, "atoms_within_3.5_Å_xyz": "F 0.00 0.00 0.00; Zn -0.60 -0.30 -1.97; Ga 1.66 -1.41 -0.08; In -1.31 -1.68 1.02; In 0.39 2.20 1.02; O 0.67 -2.24 1.20; O 1.39 -1.43 -1.92; O -1.22 -2.10 -1.37; O -1.29 2.46 -0.37; O 2.88 0.02 -0.01; O -2.98 -0.64 0.31; O 0.01 1.26 -2.91; O -1.36 -0.72 3.08; In -3.10 1.42 -0.57; Zn 2.51 1.06 2.18", "its_own_atoms'_wavenumbers_cm⁻¹": [295, 288, 204], "trapped_electrons'_Kohn–Sham_level_from_the_conduction_edge_eV": {"r²SCAN": -0.26, "HSE06": -0.8, "DD-PBE0": -1.5, "HISS": -1.3, "HSE06, relaxed": -0.91}, "formation_energy_eV": {"r²SCAN": 0.6, "HSE06": 0.5, "DD-PBE0": 0.18, "HISS": 0.26, "HSE06, relaxed": 0.46}, "of_which_the_images'_correction_in_r²SCAN_eV": 0.07, "to_add_for_a_free_energy_eV": {"against": "1 bar of F₂ and 0.2 bar of O₂"}}], "between_the_charges'_forms_in_r²SCAN_Å": {"+1 and −1": 0.2}, "levels_from_the_conduction_edge_eV": {"(+1/−1)": {"r²SCAN": 0.93, "HSE06": 0.79, "DD-PBE0": 0.47, "HISS": 0.52, "HSE06, relaxed": 0.75}}, "stablest_of_these_charges_at_the_conduction_edge,_before_any_hop": {"r²SCAN": "+1", "HSE06": "+1", "DD-PBE0": "+1", "HISS": "+1", "HSE06, relaxed": "+1"}, "those_methods_agree_on_it": true, "notes": ["At charge −1, in r²SCAN, the highest filled level lies over the conduction edge or within 0.3 eV of it, so in a larger cell the band may take its electrons.", "In r²SCAN, HSE06, DD-PBE0, HISS and relaxed HSE06 it's a shallow donor here, unless the ion can leave its site behind, and this form at −1 is at most metastable."], "note_on_the_runs": "A run of rough relaxations has up to four, with the time of all and the steps of the longest.", "run_times": ["rough r²SCAN relaxations of a search, in our DFT code, 34 runs (174 atoms): 162 to 3,006 s each on 4 vCPUs (AMD EPYC, Intel Xeon).", "relaxations with a learned potential, and not DFT (174 atoms): 8 s on one shared H100.", "r²SCAN relaxation and single point, in our DFT code, 4 runs (174 atoms): 174 to 542 s each on 8 vCPUs (AMD EPYC, Intel Xeon).", "single points in HSE06, DD-PBE0, HISS, with the search for lower states, in our DFT code, 2 runs (174 atoms): 42 to 51 s each on one H100.", "HSE06 relaxation and single point, in our DFT code, 2 runs (174 atoms): 32 to 38 s each on one H100.", "r²SCAN force constants by finite differences, in our DFT code, 3 runs (174 atoms): 210 to 719 s each on 8 vCPUs (AMD EPYC, Intel Xeon).", "the molecule F₂ in each method, with its modes, in our DFT code (2 atoms): 210 s on 8 vCPUs (Intel Xeon).", "the molecule O₂ in each method, in our DFT code (2 atoms): 58 s on one H200.", "rough r²SCAN relaxations of a search, in our DFT code (174 atoms): 46 s on 8 vCPUs (AMD EPYC).", "r²SCAN relaxation and single point, in our DFT code (174 atoms): 15 s on one H200.", "single points in HSE06, DD-PBE0, HISS, with the search for lower states, in our DFT code (174 atoms): 40 s on one H200.", "HSE06 relaxation and single point, in our DFT code (174 atoms): 21 s on one H200.", "single points in r²SCAN, HSE06, DD-PBE0, HISS, with the search for lower states, in our DFT code (174 atoms): 136 s on one H200.", "single points in HSE06, with the search for lower states, in our DFT code (174 atoms): 38 s on one H200."]}